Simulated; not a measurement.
{"formula": "C6H4N2O2S3", "space_group": "P2_1/c", "property": "relaxed structure and formation energy", "method": {"name": "r²SCAN+rVV10", "program": "dft", "known_error": "On molecular and organic crystals with hydrogen in our tests, none with a Hubbard U, it put 14 formation energies 0.1 eV per atom below their measured enthalpies, and made volumes 5% too small, on average. Its competing phases and elements may have used any of our builds. Put on one zero, their energies agreed within 0.13 meV per atom in nine of ten, but about one magnetic run in fifty ended in another state."}, "notes": ["The hull is built from a list of measured and predicted phases of these elements, in the same method. Most of those were relaxed by a learned potential and then loosely by DFT, which in a few left the potential's cell as it was.", "The formation energy leaves out zero-point energy, which matters with so much hydrogen.", "The cohesive energy is relative to free atoms, and not to free molecules.", "An organic compound can lie far above the hull and still keep, since its bonds change only over high barriers.", "The groups are judged by their atoms' distances, and leave out bonds to metals.", "A label such as C1 counts that element's sites, in the structure's order.", "The formation energy is relative to graphite, H₂ molecules, O₂ molecules, N₂ molecules and orthorhombic S₈.", "Our list of phases has no other structure of this formula, so none was compared.", "In a crystal of molecules, the gap in r²SCAN+rVV10 was typically 35 to 45% narrower than by G₀W₀ in our tests."], "values": {"formation_energy_eV_per_atom": -0.062, "energy_above_hull_meV_per_atom": 347, "cohesive_energy_eV_per_atom": 4.77, "band_gap_eV": 3.34, "gap_is_direct": false, "least_direct_gap_eV": 3.39, "density_g_per_cm3": 1.83, "volume_Å3_per_atom": 12.39, "magnetic_order": "none", "covalent_groups_of_non_metals_per_formula_unit": {"C6H4N2O2S3": 1}, "dimensions_of_bonding": 0, "is_polar": false, "nearest_neighbours_Å": {"C–H": 1.08, "C–N": 1.31, "O–S": 1.44, "C–S": 1.7}, "neighbours": {"C1 and C5": "1 H at 1.08 Å, 1 N at 1.36 Å and 1 C at 1.38 Å (N–C–C 115°)", "C2 and C6": "1 N at 1.31 Å and 2 S at 1.72 to 1.76 Å", "C3 and C4": "1 H at 1.08 Å, 1 C at 1.38 Å and 1 S at 1.70 Å (C–C–S 111°)", "H1, H2, H3 and H4": "1 C at 1.08 Å", "O1 and O2": "1 S at 1.44 Å", "N1 and N2": "2 C at 1.31 to 1.36 Å (110° apart)", "S1 and S2": "2 C at 1.70 to 1.72 Å (88° apart)", "S3": "2 O at 1.44 Å (120° apart) and 2 C at 1.76 Å"}, "lowest_mixture_of_other_formulas": [{"formula": "(NH4)2SO4", "space_group": "Pna2_1", "share_of_atoms": 0.441, "formation_energy_eV_per_atom": -0.92, "structure_is_from": "the Materials Project"}, {"formula": "C", "share_of_atoms": 0.353}, {"formula": "S", "share_of_atoms": 0.147}, {"formula": "N2", "space_group": "P4_2/mnm", "share_of_atoms": 0.059, "formation_energy_eV_per_atom": -0.047, "structure_is_from": "the Materials Project"}], "energy_above_that_mixture_meV_per_atom": 347}, "measured": ["Measured at 100 K: a = 5.698 Å, b = 21.813 Å, c = 7.616 Å and β = 112.43° (Caron et al., Dalton transactions, 2019; COD 7048511). The relaxed volume is 3.7% smaller. In the measured cell, the relaxed fractional coordinates put every atom but H within 0.12 Å of its measured place, and every H within 0.27 Å. A measured place of H is often rough, above all where it was found with X-rays, which hardly see H and put it too near the atom that it is bonded to.", "Measured: volume 12.87 Å³/atom (100 K, diffraction)."], "structure": {"cell": {"a": 5.64, "b": 21.466, "c": 7.548, "beta": 112.72}, "sites": [["C", "4e", 0.0091, 0.0679, 0.2945], ["C", "4e", 0.1373, 0.5877, 0.5127], ["C", "4e", 0.2322, 0.0603, 0.2634], ["C", "4e", 0.3122, 0.2257, 0.2621], ["C", "4e", 0.4337, 0.7174, 0.2089], ["C", "4e", 0.4555, 0.6814, 0.7361], ["H", "4e", -0.0075, 0.0625, 0.4317], ["H", "4e", 0.1703, 0.191, 0.2549], ["H", "4e", 0.3375, 0.6728, 0.1879], ["H", "4e", 0.4212, 0.0478, 0.3647], ["O", "4e", 0.2196, 0.6, 0.8697], ["O", "4e", 0.4138, 0.0663, 0.715], ["N", "4e", 0.201, 0.5837, 0.3638], ["N", "4e", 0.302, 0.7294, 0.7078], ["S", "4e", 0.1793, 0.0731, 0.0291], ["S", "4e", 0.2335, 0.1976, 0.7356], ["S", "4e", 0.3601, 0.6039, 0.746]], "relaxed_in": "r²SCAN+rVV10", "before_relaxation": {"source": "a measured one from the Crystallography Open Database", "space_group": "P2_1/c", "cell": {"a": 5.698, "b": 21.813, "c": 7.616, "beta": 112.43}, "sites": [["C", "4e", 0.0104, 0.0702, 0.2858], ["C", "4e", 0.1343, 0.5882, 0.5194], ["C", "4e", 0.2303, 0.0615, 0.2545], ["C", "4e", 0.3237, 0.2273, 0.2541], ["C", "4e", 0.4242, 0.7197, 0.2119], ["C", "4e", 0.4481, 0.6808, 0.7396], ["H", "4e", 0.0042, 0.0658, 0.4081], ["H", "4e", 0.2095, 0.1948, 0.2471], ["H", "4e", 0.3459, 0.6805, 0.1922], ["H", "4e", 0.3894, 0.0507, 0.3498], ["O", "4e", 0.2145, 0.6006, 0.8731], ["O", "4e", 0.4214, 0.0673, 0.7103], ["N", "4e", 0.2002, 0.5856, 0.372], ["N", "4e", 0.292, 0.7272, 0.7082], ["S", "4e", 0.1782, 0.0729, 0.0208], ["S", "4e", 0.2424, 0.1971, 0.726], ["S", "4e", 0.3543, 0.6041, 0.7506]]}}, "notes_on_the_results": {"notes": ["DFT reaches this structure both by itself and after a learned potential has taken the relaxation's first steps. No distortion of lower symmetry was looked for, except any that an order of spins or orbitals brings, so the crystal may be unstable against one.", "The strongest bonds, judged by their lengths, form separate C₆H₄O₂N₂S₃ groups, and the shortest contact between those is H–O at 2.39 Å. Between atoms other than H it is C–O at 3.11 Å.", "No moments survive from a start with parallel spins.", "The band gap is indirect, from the zone-boundary point k = (0, 0.5, 0) to a point near k = (0.11, 0, −0.51). The least direct gap lies at Γ. Here k is in the reciprocal axes of the conventional cell."]}, "run_times": {"relaxation_and_ground_state": ["The learned potential PET-MAD, first guess at the structure, which DFT may not use (68 atoms): 39 s on 4 vCPUs (AMD EPYC).", "r²SCAN+rVV10 single point, 2 runs (68 atoms, 12 k-points, spin-polarised): 10 to 40 s each on 16 vCPUs.", "r²SCAN+rVV10 relaxation, 4 runs (68 atoms): from 13 s (10 k-points, 5 steps) to 49 s (12 k-points, 14 steps) on 16 vCPUs (Intel Xeon), summing to 2.0 min.", "r²SCAN+rVV10 single point with band energies, 2 runs (68 atoms, 12 k-points): 12 s (bands at 22 k-points) and 84 s (bands at 68 k-points) on 16 vCPUs.", "Together these used 73 vCPU-minutes."]}}